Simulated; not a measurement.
{"formula": "Zr5Mn4Al", "space_group": "Pmmm", "property": "electric field gradients and quadrupole couplings", "method": {"name": "r²SCAN", "program": "dft", "known_error": "In our tests on 74 crystals, none a known magnet or with a U, 83 quadrupole couplings lay typically 10% from the measured ones, but small ones can be far off, and in four salts with nearly degenerate d orbitals Fe's Mössbauer splittings were mostly 1.6 to 3 times too large."}, "notes": ["The gradients are for atoms at rest. Vzz is the tensor's principal value of largest size. A coupling is the size of eQVzz/h, for the isotope's tabulated quadrupole moment Q (Stone, IAEA, INDC(NDS)-0833, 2021). A site's number counts its element's sites in the structure's order.", "The gradients are those of the magnetic state, whose order, uneven filling of the orbitals or slight distortion can give a site a gradient or an asymmetry that the structure's symmetry forbids. Where it makes a site's atoms differ, the largest is given. An NQR line leaves out the hyperfine field of that order, which would split it.", "The remaining notes are on the crystal's structure and ground state.", "r²SCAN can give a metal moments that are too large, or that the real one lacks, and can choose the wrong order.", "r²SCAN's large moments on Mn made several metals' volumes over 5% too large in our tests."], "caution": "Some of these results are doubtful; see the notes after them.", "values": {"sites": {"Zr1": {"Vzz_1e21_V_per_m2": -3.06, "asymmetry": 0.85, "isotope": "91Zr", "quadrupole_coupling_size_MHz": 13.0, "highest_NQR_line_MHz": 3.53}, "Zr2": {"Vzz_1e21_V_per_m2": 4.0, "asymmetry": 0.53, "isotope": "91Zr", "quadrupole_coupling_size_MHz": 17.0, "highest_NQR_line_MHz": 4.87}, "Zr3": {"Vzz_1e21_V_per_m2": 0.4, "asymmetry": 0.05, "isotope": "91Zr", "quadrupole_coupling_size_MHz": 1.71, "highest_NQR_line_MHz": 0.512}, "Mn1": {"Vzz_1e21_V_per_m2": -0.75, "asymmetry": 0.81, "isotope": "55Mn", "quadrupole_coupling_size_MHz": 5.99, "highest_NQR_line_MHz": 1.64}, "Mn2": {"Vzz_1e21_V_per_m2": -1.49, "asymmetry": 0.08, "isotope": "55Mn", "quadrupole_coupling_size_MHz": 11.9, "highest_NQR_line_MHz": 3.56}, "Al": {"Vzz_1e21_V_per_m2": -2.12, "asymmetry": 0.39, "Vzz_axis": "along b", "isotope": "27Al", "quadrupole_coupling_size_MHz": 7.53, "highest_NQR_line_MHz": 2.2}}}, "structure": {"cell": {"a": 3.072, "b": 4.06, "c": 15.172}, "sites": [["Zr", "1a", 0, 0, 0], ["Zr", "2q", 0, 0, 0.1989], ["Zr", "2q", 0, 0, 0.3991], ["Mn", "2t", 0.5, 0.5, 0.1003], ["Mn", "2t", 0.5, 0.5, 0.2959], ["Al", "1h", 0.5, 0.5, 0.5]], "relaxed_in": "r²SCAN", "starting_structure": "a guess, made by putting other elements into a known structure and scaling its cell"}, "ground_state": {"method": "r²SCAN", "program": "dft", "energy_above_hull_meV_per_atom": 120, "magnetic_order": "antiferromagnetic"}, "notes_on_the_results": {"notes": ["By Löwdin's projections, Al's p orbital along the axis of Vzz holds 0.90 electrons, and the two across it 0.82 each on average. These counts move charge from anions to cations, so they compare only between sites with like neighbours, and to about 0.03 electron. In our tests an imbalance of under 0.2 electron followed the gradient poorly.", "At Zr1, Zr2, Zr3, Mn1 and Mn2, a coarser mesh of k-points may change the gradient by up to a quarter, or by 0.04 × 10²¹ V/m² where it is small.", "Where the asymmetry is near 1, Vzz's sign and axis say little.", "The remaining notes are on the crystal's structure and ground state.", "The crystal's relaxation began in space group P4/mmm with 10 atoms in the primitive cell, and didn't keep that symmetry.", "Another structure of this formula, one built by analogy in space group P4/m, lies 22 meV per atom below the crystal.", "Against the structure on which the magnetic orders were first compared, the lowest one's relaxation strains the crystal by up to 15.9%."]}, "run_times": {"this_property": ["r²SCAN single point with electric field gradients, 2 runs (20 atoms, spin-polarised): 29 s (624 k-points) and 36 s (240 k-points) on 16 vCPUs (AMD EPYC).", "r²SCAN single point (20 atoms, 240 k-points, spin-polarised): 66 s on 16 vCPUs (AMD EPYC).", "Together these used 35 vCPU-minutes."]}}